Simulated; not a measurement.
{"formula": "YPSe3S", "space_group": "P-1", "property": "point defect", "of": {"defect": "N on S's site"}, "method": {"name": "r²SCAN+rVV10 supercell at one k-point, searched from several starting structures in PBEsol, corrected for its size, and set against HSE06's band edges", "program": "VASP 6.6.1, with our DFT code for the band edges and the permittivity, and pydefect 0.10.1 for the correction", "known_error": "Twenty-four acceptors' levels were 0.26 eV from measured ones on average, and mostly too deep, and localised holes were up to 0.8 eV too deep; formation energies were 0.5 eV off for Schottky and Frenkel pairs, nearly all in halides, and a like calculation of neutral oxygen vacancies was 0.8 eV off."}, "notes": ["Charges from +1 to −1 were calculated, in a supercell of 48 atoms whose images lie 11.0 Å apart. There, at one mean-value k-point, away from Γ, VASP relaxed ten defect structures with PBEsol, and then, with r²SCAN+rVV10, the best at each charge that the defect held. A relaxation stops, often at its first step in the second functional, once it is predicted to gain under 4 meV more in the first or 8 meV in the second, and that gain is counted. One that runs out of steps may have up to 50 meV left. The size correction (after Kumagai and Oba) uses a static permittivity of 5.5 to 10.8 by axis.", "N₂ is taken as no richer than at 1000 K and 1 bar, and all else is at 0 K.", "The remaining notes are on the crystal's structure and ground state.", "The gap in r²SCAN+rVV10 is typically 20 to 30% too narrow, by our tests."], "caution": "Some of these results are doubtful; see the notes after them.", "values": {"host_band_gap_eV": 2.15, "stable_charges": [1, 0, -1], "transition_levels": [{"charges": "+1/0", "above_valence_band_eV": null, "below_conduction_band_eV": null}, {"charges": "0/-1", "above_valence_band_eV": 0.94, "below_conduction_band_eV": 1.21, "kind": "hole localised at the defect"}], "formation_energy_with_fermi_level_at_valence_band_top_eV": {"+1": 1.39, "0": 1.76, "-1": 2.7}, "formation_energy_with_fermi_level_in_mid_gap_eV": 1.63, "growth_for_these_energies": {"favours_the_defect": "most", "chemical_potentials_from_elements_at_0_K_eV": {"N": -1.03, "S": -0.54}, "in_equilibrium_with": ["the phases into which the crystal would decompose, in its place", "N₂ gas at 1000 K and 1 bar", "elemental P", "solid YPS₄ from the Materials Project", "solid Y₂S₃ from the Materials Project"]}, "unpaired_electrons": {"+1": 0, "0": 1, "-1": 0}, "capture_of_a_carrier": {"charge_before": 0, "captures": "electron", "zero_phonon_line_eV": 1.21, "relaxation_energy_eV": 0.49, "mean_phonon_energy_meV": 35, "huang_rhys_factor": null, "classical_barrier_to_nonradiative_capture_eV": 0.26, "emission_peak_if_radiative_eV": 0.72, "emission_width_at_300_K_eV": 0.4}}, "structure": {"cell": {"a": 6.664, "b": 6.819, "c": 7.162, "alpha": 84.92, "beta": 88.39, "gamma": 80.21}, "sites": [["Y", "2i", 0.2122, 0.1963, 0.0662], ["P", "2i", 0.3076, 0.7704, 0.7986], ["Se", "2i", 0.0753, 0.0421, 0.7341], ["Se", "2i", 0.1225, 0.533, 0.7679], ["Se", "2i", 0.4276, 0.2614, 0.3846], ["S", "2i", 0.3949, 0.7772, 0.0727]], "relaxed_in": "r²SCAN+rVV10", "starting_structure": "a calculated one from the Open Quantum Materials Database"}, "ground_state": {"method": "r²SCAN+rVV10", "program": "our DFT code", "energy_above_hull_meV_per_atom": 15, "magnetic_order": "none"}, "notes_on_the_results": {"notes": ["Aligned by the mean electrostatic potential, HSE06's valence-band top lies 0.30 eV below r²SCAN+rVV10's, and its conduction-band bottom 0.27 eV above r²SCAN+rVV10's, whose gap is 1.58 eV with the supercell's settings. Unless it is said below, a deep level stays put while those edges move, so its depth changes by that edge's shift.", "The level (+1/0) isn't settled, since if the localised hole comes out too deep, it comes out too near the valence band. The crossing (+1/−1) doesn't depend on that, and lies 0.66 eV above the valence-band top. At the level (0/−1) the hole is localised on a pair of Se that were 3.82 Å apart. Its energy is taken from the orbital that it empties, in the distorted cell with that orbital filled, since r²SCAN would spread it out, and moves with the valence-band top from r²SCAN to HSE06.", "At a charge of −1, it has 1 P at 1.59 Å and 2 Y at 2.24 Å, where S had 1 P at 2.07 Å and 2 Y at 2.80 to 2.91 Å, and lies 1.0 Å off the site, and one Se atom has moved 0.7 Å towards the defect's site. At a charge of +1, it has 1 P at 1.58 Å and 2 Y at 2.25 to 2.36 Å, where S had 1 P at 2.07 Å and 2 Y at 2.80 to 2.91 Å, and lies 1.1 Å off the site, and one Se atom has moved 0.9 Å off its site, and two Se have formed a bond of 2.40 Å. At a charge of 0 the defect has the localised hole. It is shared by two Se, which close from 3.82 to 3.17 Å and hold 47% and 26% of its orbital.", "These energies put the crystal 15 meV per atom above its competing phases of other formulas, which is within the functional's error, so it is taken as level with them, which narrows the chemical potentials' range or fixes them.", "At a charge of 0 the defect can capture an electron from the conduction-band bottom, which frees 1.21 eV. The atoms then move, by 7.7 amu^½ Å in mass-weighted distance, and give 0.49 eV to phonons, so the emission peaks at 0.72 eV. Of that relaxation, 0.08 eV is the correction for the cell's size, mostly for the ions' polarisation beyond it. The motion and its forces are only those within the cell. By the forces that set off that motion, the phonons' mean energy is 35 meV, and so the Huang–Rhys factor is 14. That makes the band 0.31 eV wide at half its height in the cold, and 0.40 eV at 300 K. The two states' parabolas cross 0.26 eV up, which is the classical barrier to capture without light. Any error in HSE06's gap passes into these energies. Stiff modes rule the phonons' mean energy, and far softer ones the atoms' motion, so that Huang–Rhys factor can't be trusted. In our tests in GaN, this method's emission peaks were 0.15 to 0.9 eV too low.", "At a charge of +1 at least one starting structure didn't settle, or rearranged the whole cell, and is left out.", "By this method a hole also traps itself in the perfect crystal, by 0.25 eV, so no more than the rest of its depth binds it to the defect.", "These numbers aren't settled, and are only for information. Counted from the valence-band top, the runs put the level (+1/0) at 0.38 eV.", "The charge 0 is stable by only 0.28 eV, which is within this method's error, so it may not be stable at all. Only the nearest neighbours are listed, so longer bonds may be left out.", "The remaining notes are on the crystal's structure and ground state.", "Another structure of this formula, one from OQMD in space group P-1 too but with its atoms arranged differently, lies 13 meV per atom below the crystal."]}, "run_times": {"this_property": ["Our DFT code, r²SCAN single point (12 atoms, 36 k-points): 11 s on 4 vCPUs (AMD EPYC).", "Our DFT code, r²SCAN single point (12 atoms, 140 k-points): 12 s on 16 vCPUs (AMD EPYC).", "Our DFT code, r²SCAN single point with band energies, 2 runs (12 atoms, 36 k-points): 9 s (bands at 66 k-points) and 17 s (bands at 126 k-points) on 16 vCPUs (AMD EPYC).", "Our DFT code, r²SCAN single point with band energies, 3 runs (12 atoms): from 16 s (60 k-points, bands at 4 k-points) to 18 s (36 k-points, bands at 15 k-points) on 4 vCPUs (AMD EPYC), summing to 51 s.", "Our DFT code, HSE06 single point with band energies (12 atoms, 36 k-points, bands at 5 k-points): 3.5 min on 16 vCPUs (AMD EPYC).", "Our DFT code, r²SCAN DFPT Γ-point phonons, permittivity and Born charges with their ground state (12 atoms, 48 k-points, further k-points of its own for the field's response): 71 s on 16 vCPUs (Intel Xeon).", "pydefect, finite-size charge corrections, 12 runs: 2 to 3 s each on 4 vCPUs (AMD EPYC), summing to 35 s.", "Its runs, timed or not, include those on the perfect crystal, and any on an element, but not those behind its hull of competing phases."]}}